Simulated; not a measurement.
{"formula": "Dy3AgGeS7", "space_group": "P6_3", "property": "relaxed structure and formation energy", "method": {"name": "r²SCAN", "program": "our DFT code", "known_error": "On compounds of trivalent lanthanides with 4f in the core in our tests, it missed measured volumes by 1.5% and five formation enthalpies by 0.1 eV per atom on average. Its competing phases and elements may have used any of our builds. Put on one zero, their energies agreed within 0.13 meV per atom in nine of ten, but about one magnetic run in fifty ended in another state."}, "notes": ["The hull is built from a list of measured and predicted phases of these elements, in the same method. Most of those were relaxed by a learned potential and then loosely by DFT, which in a few left the potential's cell as it was.", "A label such as S1 counts that element's sites, in the structure's order.", "Our list of phases has no other structure of this formula, so none was compared.", "Dy is calculated as trivalent, with its 4f electrons held in the core, so their moment and levels are left out. Its PAW file is pslibrary's, regenerated with an added f projector that was set by agreement with VASP.", "Holding 4f in the core leaves false steps in formation energy from one lanthanide to the next. The energy above the hull mostly cancels these steps. A frozen 4f shell overstates the lanthanides' contraction. In our r²SCAN tests against measured cells, insulators' volumes were typically 2% too large with Pr or Nd and 1 to 2% too small with Dy to Tm, against 0.5% too large with Y, La or Lu.", "r²SCAN puts Cu's and Ag's filled d levels too high, so such a compound's gap is typically 0.6 to 1.1 eV too narrow, and can close."], "structure": {"cell": {"a": 9.981, "c": 5.774}, "sites": [["Ag", "2a", 0, 0, 0], ["Dy", "6c", 0.1332, 0.361, 0.3978], ["Ge", "2b", "1/3", "2/3", 0.813], ["S", "2b", "1/3", "2/3", 0.1919], ["S", "6c", 0.107, 0.275, 0.9366], ["S", "6c", 0.1016, 0.5807, 0.6514]], "relaxed_in": "r²SCAN", "before_relaxation": {"source": "a guess, made by putting other elements into another crystal's structure, and relaxing or resizing it with learned potentials", "space_group": "P6_3", "cell": {"a": 10.046, "c": 5.693}, "sites": [["Ag", "2a", 0, 0, 0], ["Dy", "6c", 0.127, 0.3596, 0.4378], ["Ge", "2b", "1/3", "2/3", 0.852], ["S", "2b", "1/3", "2/3", 0.2367], ["S", "6c", 0.1009, 0.2742, 0.9633], ["S", "6c", 0.1019, 0.5847, 0.6879]]}}, "values": {"formation_energy_eV_per_atom": -1.623, "energy_above_hull_meV_per_atom": 10, "band_gap_eV": 2.32, "gap_is_direct": true, "least_direct_gap_eV": 2.32, "density_g_per_cm3": 5.95, "volume_Å3_per_atom": 20.76, "magnetic_order_without_4f_moments": "none", "dimensions_of_bonding": 3, "is_polar": true, "nearest_neighbours_Å": {"Ge–S": 2.19, "Ag–S": 2.42, "Dy–S": 2.77}, "neighbours": {"Ag": "3 S at 2.42 Å, 2 Ag at 2.89 Å and 3 Dy at 3.21 Å", "Dy": "8 S at 2.77 to 3.20 Å and 1 Ag at 3.21 Å", "Ge": "4 S (1 at 2.19 and 3 at 2.23 Å) [GeS₄ tetrahedron, angles 104 to 115°]", "S1": "1 Ge at 2.19 Å and 3 Dy at 2.94 Å", "S2": "1 Ag at 2.42 Å and 4 Dy at 2.77 to 3.20 Å", "S3": "1 Ge at 2.23 Å and 3 Dy (1 at 2.78, 1 at 2.88 and 1 at 3.04 Å)"}, "shortest_distances_of_other_pairs_Å": {"Dy–Ge": 3.6}, "lowest_mixture_of_other_formulas": [{"formula": "Dy2S3", "space_group": "Ia-3", "share_of_atoms": 0.625, "formation_energy_eV_per_atom": -2.412, "structure_is_by_analogy": true}, {"formula": "Ag2GeS3", "space_group": "Cc", "share_of_atoms": 0.25, "formation_energy_eV_per_atom": -0.301, "structure_is_from": "our own calculations"}, {"formula": "GeS2", "space_group": "P2_1/c", "share_of_atoms": 0.125, "formation_energy_eV_per_atom": -0.402, "structure_is_from": "the Materials Project"}], "energy_above_that_mixture_meV_per_atom": 10}, "notes_on_the_results": {"notes": ["DFT reaches this structure both by itself and after a learned potential has taken the relaxation's first steps. No distortion of lower symmetry was looked for, except any that an order of spins or orbitals brings, so the crystal may be unstable against one.", "Through its 3 S, Ag shares edges with 3 Dy, and corners with 6 Dy. Through its 8 S, Dy shares faces with 2 Dy, edges with 1 Ag, 4 Dy and 1 Ge, and corners with 2 Ag, 6 Dy and 2 Ge. Through its 4 S, Ge shares edges with 3 Dy, and corners with 6 Dy.", "The formation energy is relative to fcc Ag, hcp Dy (taken without spin, though weak 5d moments would lower that metal by about 20 meV per atom in r²SCAN with 4f frozen), diamond Ge and orthorhombic S₈.", "No moments survive from a start with parallel spins.", "The band gap is direct, at a point near k = (0, 0, 0.34). Here k is in the reciprocal axes of the conventional cell."]}, "run_times": {"relaxation_and_ground_state": ["The learned potential PET-OMat, first guess at the structure, which DFT may not use (24 atoms): 11 s on 4 vCPUs (Intel Xeon).", "Our DFT code, r²SCAN single point, 2 runs (24 atoms, 36 k-points, spin-polarised): 24 to 35 s each on 4 vCPUs (AMD EPYC).", "Our DFT code, r²SCAN single point (24 atoms, 112 k-points): 7 s on 16 vCPUs (AMD EPYC).", "Our DFT code, r²SCAN relaxation (24 atoms, 36 k-points, 7 steps): 25 s on 16 vCPUs (Intel Xeon).", "Our DFT code, r²SCAN relaxation (24 atoms, 16 k-points, 7 steps): 19 s on 4 vCPUs (AMD EPYC).", "Our DFT code, r²SCAN single point with band energies, 2 runs (24 atoms, 36 k-points): 6 s (bands at 13 k-points) and 15 s (bands at 53 k-points) on 16 vCPUs (AMD EPYC).", "Our DFT code, r²SCAN single point with band energies (24 atoms, 36 k-points, bands at 6 k-points): 16 s on 4 vCPUs (AMD EPYC).", "Together these used 21 vCPU-minutes."]}}